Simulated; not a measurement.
{"formula": "YScW4", "space_group": "F-43m", "property": "orbital make-up of the electronic states", "method": {"name": "r²SCAN, with Löwdin's projections of the states", "program": "our DFT code", "known_error": "In our tests on 61 crystals, our DFT code and VASP agreed within 0.05 eV on a centre and 1 point on a share nine times in ten, but another choice of orbitals often changes a share by 10 to 60% of itself, and typically moves a centre by 0.1 eV, or by 0.3 for an early metal's d and 0.7 for a metal's p."}, "notes": ["Our DFT code projects the states on free atoms' orbitals, made orthogonal by Löwdin's method, and our own script averages over energy, so counts and shares are approximate.", "A shell's centre is the mean energy of the middle 80% of its filled states, over all its element's atoms, and its marks are the means around their 10% and 90% points. Its count includes its share of the bonds, so a formally empty shell has one too.", "Energies are from the Fermi level, and states are counted down to −17 eV. A shell may have gaps between its marks, so its centre is a mean and needn't be a level. Weight in a distant band can pull a mark far out, and the centre too.", "Densities of states are of both spins, and are converged to about 5%, except beside narrow peaks and in dips. Those at the Fermi level are averaged over about 0.1 eV, so beside a steep edge they take in its tail.", "The rest of the states lies in shells that aren't named, such as most elements' outer s, or in no orbital, as between the atoms. Most metals' empty p shells aren't projected on, so their neighbours' counts and shares take in part of that weight.", "The d shells of Y and Sc are wide enough to take in part of the neighbours' states, so their weight in the filled states and at the Fermi level can be too high.", "These states are calculated without spin–orbit coupling, which would split W 5d."], "values": {"filled_shells": {"Y 4d": {"electrons_per_atom": 2.2, "centre_eV": -1.59, "lower_mark_eV": -3.9, "upper_mark_eV": -0.2}, "Sc 3d": {"electrons_per_atom": 1.7, "centre_eV": -1.2, "lower_mark_eV": -3.5, "upper_mark_eV": -0.1}, "W 5d": {"electrons_per_atom": 5.0, "centre_eV": -1.92, "lower_mark_eV": -3.8, "upper_mark_eV": -0.4}}, "states_at_the_fermi_level_per_eV_per_atom": 1.04, "mean_states_per_eV_per_atom_in_ranges_from_the_fermi_level": {"−1.5 to 0 eV": 1.26, "−0.3 to 0 eV": 1.25, "0 to 0.3 eV": 0.81, "0 to 1.5 eV": 0.53}, "shares_at_the_fermi_level_percent": {"W 5d": 51, "Sc 3d": 18, "Y 4d": 17, "the rest": 15}, "states_at_the_fermi_level_per_eV_per_atom_of_its_element": {"Y 4d": 1.05, "Sc 3d": 1.12, "W 5d": 0.79}}, "structure": {"cell": {"a": 7.719}, "sites": [["Y", "4a", 0, 0, 0], ["Sc", "4c", 0.25, 0.25, 0.25], ["W", "16e", 0.6251, 0.6251, 0.6251]], "relaxed_in": "r²SCAN", "starting_structure": "a calculated one from the Alexandria database"}, "ground_state": {"method": "r²SCAN", "program": "our DFT code", "energy_above_hull_meV_per_atom": 161, "magnetic_order": "none"}, "notes_on_the_results": {"notes": ["Within 1.5 eV of the Fermi level the density of states, per eV and atom and averaged over about 0.1 eV, is highest (1.55) at −0.45 eV. It stays above half of that from −2.23 to +0.13 eV, which reaches beyond those 1.5 eV. Within 1.5 eV of the Fermi level it is lowest (0.37) at +0.80 eV."]}, "run_times": {"this_property": ["Our DFT code, r²SCAN single point with density of states (6 atoms, 8×8×8 k-mesh, 15×15×15 k-mesh for the density of states): 48 s on 4 vCPUs (Intel Xeon)."]}}